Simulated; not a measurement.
{"series": "Core levels after a step on amorphous Al₂O₃ with 7.2 OH per nm²: MCl₄ binds at O–H and loses Cl as HCl", "what_changes": "the central atom M", "about": "These values are gathered from the members' own records, and the series may have further members that aren't given here. A pair of members is compared in the methods that have both. The methods disagree on it if two put it in opposite orders, each by more than any stated margin, and it's otherwise too close to tell if one is within that margin. Signs are counted likewise. A percentage is null where the mean size is within the margin. Agreement between methods doesn't show that they're right.", "quantities": [{"quantity": "Cl 2p3/2 binding energy from the clean face's vacuum level, in eV", "methods_and_checks": ["Plane-wave PAW DFT in VASP 6.6.1, as the difference of total energies with and without a core hole, corrected on a surface for the hole's periodic images. Each functional takes the same structure, which r²SCAN+rVV10 in our DFT code relaxed, mostly from a learned potential's proposal. Each element's binding energies are tied to one measured line, so the functionals' agreement on their size shows little, and it's their changes between members that test them. The runs have a frozen core, and on our test molecules r²SCAN's 2p shifts of Al, Si, P and S were on average 6 to 7% larger than all-electron PySCF's, by up to 0.6 eV, and some metals' were off by as large a share or more. A small shift whose initial- and final-state parts nearly cancel can be off by a larger one. A member with unlike atoms of an element gives the sort that its note names. Unless the quantity names an element, that atom can be of another element from one member to the next, as the one that binds comes first. Outside metals each face has its own zero, its vacuum level, so a change of binding energy between faces includes that of their potentials, and spectra wouldn't show it as it stands. Members can differ in their site and coverage, and their own records have the known errors."], "members": [{"member": "Hf", "note": "2p3/2 of Cl in Cl3Hf, bonded to Hf, and to Al of the surface; its own record has a doubt; its sort is unchecked against measurements", "r²SCAN": 203.61, "HSE06": 203.62, "PBEsol": 203.62}, {"member": "Ti", "note": "2p3/2 of Cl in Cl3Ti, bonded to Ti; its own record has a doubt; its sort is unchecked against measurements", "r²SCAN": 204.18, "HSE06": 204.21, "PBEsol": 204.11}], "agreement": {"margin": 0.1, "all methods": {"on_each_member's_sign": {"agree": 2, "disagree": 0}, "on_each_pair's_order": {"agree": 1, "disagree": 0}}, "HSE06 against r²SCAN": {"on_each_member's_sign": {"agree": 2, "disagree": 0}, "on_each_pair's_order": {"agree": 1, "disagree": 0}, "mean_difference": 0.02, "mean_absolute_difference_as_percent_of_the_mean_size": 0.0, "mean_absolute_difference_in_changes_between_members_as_percent_of_their_mean_size": 3.5}, "PBEsol against r²SCAN": {"on_each_member's_sign": {"agree": 2, "disagree": 0}, "on_each_pair's_order": {"agree": 1, "disagree": 0}, "mean_difference": -0.03, "mean_absolute_difference_as_percent_of_the_mean_size": 0.0, "mean_absolute_difference_in_changes_between_members_as_percent_of_their_mean_size": 14.0}}}, {"quantity": "shift from the substrate's own line, of a surface atom that the species has changed, in eV", "methods_and_checks": ["Plane-wave PAW DFT in VASP 6.6.1, as the difference of total energies with and without a core hole, corrected on a surface for the hole's periodic images. Each functional takes the same structure, which r²SCAN+rVV10 in our DFT code relaxed, mostly from a learned potential's proposal. Each element's binding energies are tied to one measured line, so the functionals' agreement on their size shows little, and it's their changes between members that test them. The runs have a frozen core, and on our test molecules r²SCAN's 2p shifts of Al, Si, P and S were on average 6 to 7% larger than all-electron PySCF's, by up to 0.6 eV, and some metals' were off by as large a share or more. A small shift whose initial- and final-state parts nearly cancel can be off by a larger one. A member with unlike atoms of an element gives the sort that its note names. Unless the quantity names an element, that atom can be of another element from one member to the next, as the one that binds comes first. Outside metals each face has its own zero, its vacuum level, so a change of binding energy between faces includes that of their potentials, and spectra wouldn't show it as it stands. Members can differ in their site and coverage, and their own records have the known errors."], "members": [{"member": "Hf", "note": "1s of surface O bonded to 2 Al, and to Hf of the species; its own record has a doubt; its sort is unchecked against measurements", "r²SCAN": -0.48, "HSE06": -0.45, "PBEsol": -0.41}, {"member": "Ti", "note": "1s of surface O bonded to Al, and to Ti of the species; its own record has a doubt; its sort is unchecked against measurements", "r²SCAN": -0.02, "HSE06": 0.01, "PBEsol": -0.02}], "agreement": {"margin": 0.1, "all methods": {"on_each_member's_sign": {"agree": 1, "disagree": 0, "too_close_to_tell": 1}, "on_each_pair's_order": {"agree": 1, "disagree": 0}}, "HSE06 against r²SCAN": {"on_each_member's_sign": {"agree": 1, "disagree": 0, "too_close_to_tell": 1}, "on_each_pair's_order": {"agree": 1, "disagree": 0}, "mean_difference": 0.03, "mean_absolute_difference_as_percent_of_the_mean_size": 12.0, "mean_absolute_difference_in_changes_between_members_as_percent_of_their_mean_size": 0.0}, "PBEsol against r²SCAN": {"on_each_member's_sign": {"agree": 1, "disagree": 0, "too_close_to_tell": 1}, "on_each_pair's_order": {"agree": 1, "disagree": 0}, "mean_difference": 0.035, "mean_absolute_difference_as_percent_of_the_mean_size": 14.0, "mean_absolute_difference_in_changes_between_members_as_percent_of_their_mean_size": 15.2}}}]}